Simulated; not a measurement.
{"formula": "C10H10MnN8O6", "space_group": "P-1", "property": "magnetocrystalline anisotropy and orbital moments", "method": {"name": "r²SCAN with spin–orbit coupling, in the projected form, by second variation", "program": "dft", "known_error": "On insulators with first-row d³ or high-spin d⁵ ions in our tests, it missed the measured anisotropy by up to 0.35 meV per magnetic atom. On eight of those in the DFT code, second variation missed by up to 0.13 meV, which was half of that crystal's measured value, and gave the wrong sign for one with a tiny anisotropy. r²SCAN has no unique form for spins that can tilt. On 60 random magnets with small cells, in the DFT code but with older PAW data and coarser k-meshes, the spin–orbit part in its multicollinear form, which we trust less, differed from the projected form's by a median of 21%, and had the other sign for 6. In the projected form, second variation came within 10% of self-consistent runs for 56 of the 58 of those that had both."}, "notes": ["These values belong to the calculated collinear order, which may well not be the real one, and another order would have others.", "The anisotropy is for 0 K, and includes the dipolar energy.", "The remaining notes are on the crystal's structure and ground state.", "Without a U, the gap in r²SCAN+rVV10 of a compound with moments on an open d shell can be several times too narrow.", "r²SCAN+rVV10 can choose the wrong magnetic order, or give one to a crystal that really has none."], "caution": "Some of these results are doubtful; see the notes after them.", "values": {"anisotropy_constant_MJ_per_m3": 0.0085, "anisotropy_energy_meV_per_magnetic_atom": 0.018, "easy_axis": "[1 −0.09 −0.05]", "hard_axis": "[−0.24 1 −0.44]", "direction_is_clear_of_the_known_error": false, "spin_magnetisation_T": 0.17}, "structure": {"cell": {"a": 4.802, "b": 8.267, "c": 9.191, "alpha": 73.92, "beta": 91.15, "gamma": 76.42}, "sites": [["Mn", "1a", 0, 0, 0], ["C", "2i", 0.1219, 0.2728, 0.1259], ["C", "2i", 0.1276, 0.4472, 0.3028], ["C", "2i", 0.1326, 0.771, 0.6436], ["C", "2i", 0.2074, 0.4034, 0.1685], ["C", "2i", 0.3068, 0.9728, 0.6674], ["O", "2i", 0.1751, 0.2189, 0.011], ["O", "2i", 0.2039, 0.5639, 0.3453], ["O", "2i", 0.365, 0.819, 0.1468], ["N", "2i", 0.0452, 0.6435, 0.6062], ["N", "2i", 0.0512, 0.8085, 0.773], ["N", "2i", 0.1642, 0.9398, 0.7898], ["N", "2i", 0.2947, 0.873, 0.5738], ["H", "2i", 0.1082, 0.612, 0.5075], ["H", "2i", 0.3223, 0.717, 0.2203], ["H", "2i", 0.3393, 0.4758, 0.097], ["H", "2i", 0.4265, 0.0712, 0.6457], ["H", "2i", 0.4641, 0.2196, 0.9032]], "relaxed_in": "r²SCAN+rVV10", "starting_structure": "a measured one from the Crystallography Open Database"}, "ground_state": {"method": "r²SCAN+rVV10", "program": "dft", "energy_above_hull_meV_per_atom": 162, "magnetic_order": "ferromagnetic", "kind_of_order_is_decided_in_this_method": false}, "notes_on_the_results": {"notes": ["Spin–orbit coupling is added to the collinear state by second variation. In r²SCAN the spin moments within atomic spheres are Mn 4.24 μB. Without spin–orbit coupling, and on a rough k-mesh, the gap is about 2.6 eV.", "The easiest direction comes out as [1 −0.09 −0.05]. Spins along [0.27 0.25 1] cost 0.0179 meV per magnetic atom more, and along [−0.24 1 −0.44], the hardest, 0.0261. The barrier between the first two is K = 0.0085 MJ/m³. K is less than semilocal functionals usually miss by in an insulator, so which direction is easier isn't settled.", "In meV per magnetic atom, the energy along [0.27 0.25 1] less that along [1 −0.09 −0.05] is made of −0.0093 from spin–orbit coupling in second variation and +0.0272 from the dipolar fields between the atoms (without a sample's shape). Half the change in each element's spin–orbit energy is Mn −0.0095, C −0.0004, O +0.0008, N −0.0006, H +0.0000. That splits what two elements cause together equally between them, and would add up to the first part if second order were exact.", "Orbital moments projected on orthogonalised (Löwdin) atomic orbitals are all under 0.002 μB.", "The anisotropy field 2|K|/M would be 0.124 T and the hardness 0.60, but no field, magnetic hardness or energy product is given as a value, since K's sign isn't settled.", "The dipolar part is summed over the spin density of the run without spin–orbit coupling. It leaves out each atom's field on itself, taking an atom to be all the points that lie nearest to it. With touching spheres as the atoms, it would be +0.0340 meV per magnetic atom, in place of +0.0272.", "In its projected form, r²SCAN sees the spin density only along the direction that is being tested, so a tilt of the spins away from that direction has no exchange field.", "The finest k-mesh has 320 points, with a smearing of 0.05 eV. The directions are compared by their free energies at that smearing. The PAW data and the cutoff, of 594 eV, are the defaults of the DFT code.", "The remaining notes are on the crystal's structure and ground state.", "Its volume ends 5% smaller than in the measured structure from which it began. The calculation leaves out thermal and zero-point expansion.", "The magnetic order is undecided, since the lowest states are too close to rank with confidence.", "The gap depends on the order: in r²SCAN+rVV10 and on the same k-points, another state, with opposed spins and no net moment, has a gap that is 0.05 eV wider."]}, "run_times": {"this_property": ["r²SCAN single point (35 atoms, 40 k-points, spin-polarised): 36 s on 4 vCPUs (Intel Xeon).", "NumPy and SciPy, dipolar sum over the spin density: 30 s on 4 vCPUs (Intel Xeon).", "r²SCAN single point with force-theorem magnetic anisotropy, continued from the converged state, 2 runs (35 atoms, 40 k-points, spin-polarised): 79 s and 4.4 min (320-point k-mesh for the non-self-consistent bands) on 4 vCPUs (Intel Xeon).", "Together these used 27 vCPU-minutes."]}}